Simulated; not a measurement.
{"formula": "Bi2MnSnO6", "space_group": "R3", "property": "Mössbauer parameters", "of": {"nucleus": "119Sn"}, "method": {"name": "r²SCAN", "program": "dft", "known_error": "In our tests its isomer shifts missed 27 measured ones by 0.12 mm/s on average, and its splittings were typically a quarter off, and too large for tin(II)."}, "notes": ["Those differ slightly, which adds to the error of any difference between the runs, and can by itself fail a check.", "The parameters are for atoms at rest. Velocities are for the γ ray of 23.87 keV. They are calculated without the U, on the structure and in the magnetic order that r²SCAN+U gave. The splitting has the sign of eQVzz, for the excited level's tabulated quadrupole moment Q of −132 mb (Stone, IAEA, INDC(NDS)-0833, 2021).", "The hyperfine field rests on the calculated magnetic order, leaves out its orbital and dipolar parts, and isn't given as a value. At Sb in Pd₂MnSb it was 15% too large (Phys. Rev. C 13, OSTI 7362589).", "The isomer shift is against CaSnO₃ or SnO₂, from the density at the nucleus by a straight line that is fitted to the measured shifts of 27 sites. How well it ranks similar crystals hasn't been tested.", "Spin–orbit coupling is left out, which can move the gradients at and beside Bi and Sn. In our tests it moved some heavy elements' by next to nothing, and Bi's in Bi₂Se₃ by over half.", "The gradients are those of the magnetic state, whose order, uneven filling of the orbitals or slight distortion can give a site a gradient or an asymmetry that the structure's symmetry forbids.", "The remaining notes are on the crystal's structure and ground state.", "In our tests on oxides, the gap in r²SCAN with a U missed measured ones by 0.5 eV on average, and was about as often too wide as too narrow.", "With spin–orbit coupling a gap in r²SCAN+U is usually too narrow, so it needn't be nearer the real one than the gap without.", "r²SCAN+U can choose the wrong magnetic order, or give one to a crystal that really has none."], "structure": {"cell": {"a": 5.786, "c": 14.419}, "sites": [["Bi", "3a", 0, 0, 0], ["Bi", "3a", 0, 0, 0.4983], ["Mn", "3a", 0, 0, 0.2215], ["Sn", "3a", 0, 0, 0.7122], ["O", "9b", 0.095, 0.3506, 0.7767], ["O", "9b", 0.0969, 0.7238, 0.2787]], "relaxed_in": "r²SCAN+U (U = 1.7 eV on Mn)", "starting_structure": "a calculated one from the Alexandria database"}, "values": {"sites": {"Sn": {"isomer_shift_mm_per_s": 0.28, "quadrupole_splitting_mm_per_s": -0.29, "Vzz_1e21_V_per_m2": 3.52, "asymmetry": 0.01, "Vzz_axis": "along c", "contact_hyperfine_field_T": null}}}, "ground_state": {"method": "r²SCAN+U", "program": "dft", "energy_above_hull_meV_per_atom": 38, "magnetic_order": "antiferromagnetic"}, "notes_on_the_results": {"notes": ["At Sn the calculation gives a contact hyperfine field of size 12.6 T.", "By Löwdin's projections, Sn's valence shell holds 0.87 s and 1.52 p electrons, of which the p orbital along the axis of Vzz holds 0.50 electrons, and the two across it 0.51 each on average. These counts move charge from anions to cations, so they compare only between sites with like neighbours, and to about 0.03 electron. In our tests an imbalance of under 0.2 electron followed the gradient poorly. In a few test crystals an s electron was worth about +3.6 mm/s of shift, and a p electron −0.4."]}, "run_times": {"this_property": ["r²SCAN single point, 2 runs (20 atoms, spin-polarised): 11 s (36 k-points) and 29 s (150 k-points) on 16 vCPUs (AMD EPYC).", "r²SCAN single point with electric field gradients (20 atoms, 150 k-points, spin-polarised): 96 s on 16 vCPUs (AMD EPYC).", "r²SCAN single point (20 atoms, 150 k-points, spin-polarised): 88 s on 16 vCPUs (AMD EPYC).", "Together these used 60 vCPU-minutes."]}}